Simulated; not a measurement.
{"formula": "Cs2KNp3O12", "space_group": "R-3m", "property": "Mössbauer parameters", "of": {"nucleus": "237Np"}, "method": {"name": "r²SCAN", "program": "dft", "known_error": "In our tests its isomer shifts missed 6 measured ones by 6 mm/s on average, of a range of 92."}, "notes": ["The parameters are for atoms at rest. They are calculated with harder PAW data than usual. Velocities are for the γ ray of 59.54 keV. The coupling is eQVzz, for the ground level's tabulated quadrupole moment Q of +3886 mb (Stone, IAEA, INDC(NDS)-0833, 2021).", "The isomer shift is against NpAl₂, from the density at the nucleus by a straight line that is fitted to the measured shifts of 6 sites. So few sites, of which only one is in a metal, make the known error itself unsure. The one of Np(VI) was missed by 16 mm/s when it was left out of the fit. We haven't compared this nucleus's calculated couplings with measured ones.", "Spin–orbit coupling is left out, which can move the gradients at and beside Np. In our tests it moved some heavy elements' by next to nothing, and Bi's in Bi₂Se₃ by over half.", "The remaining notes are on the crystal's structure and ground state.", "Where empty 5f levels set the gap, that in r²SCAN can be far narrower than a hybrid functional's, and we haven't tested it against measurement.", "With spin–orbit coupling a gap in r²SCAN is usually too narrow, so it needn't be nearer the real one than the gap without."], "structure": {"cell": {"a": 8.043, "c": 18.172}, "sites": [["Cs", "6c", 0, 0, 0.393], ["K", "3a", 0, 0, 0], ["Np", "9d", 0.5, 0, 0.5], ["O", "18h", 0.1268, 0.8732, 0.1518], ["O", "18h", 0.147, 0.853, 0.7346]], "relaxed_in": "r²SCAN", "starting_structure": "a calculated one from the Alexandria database"}, "values": {"sites": {"Np": {"isomer_shift_mm_per_s": -80, "quadrupole_coupling_mm_per_s": 217.69, "Vzz_1e21_V_per_m2": 111, "asymmetry": 0.16, "Vzz_axis": "towards a neighbouring O"}}}, "ground_state": {"method": "r²SCAN", "program": "dft", "energy_above_hull_meV_per_atom": 27, "magnetic_order": "none"}, "run_times": {"this_property": ["r²SCAN single point with electric field gradients (18 atoms, 5×5×5 k-mesh, 800 eV cutoff): 87 s on 4 vCPUs (AMD EPYC)."]}}